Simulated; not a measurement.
{"formula": "PuI2Br6", "space_group": "C2/c", "property": "magnetic ordering temperature, exchange couplings and magnons", "method": {"name": "r²SCAN+rVV10 fit to collinear orders' energies, with a classical Monte Carlo", "program": "The DFT code and UppASD 6.0.2", "known_error": "Our tests had too few crystals with such spins to give its error."}, "notes": ["These values belong to the calculated collinear order, which may well not be the real one, and another order would have others.", "The couplings are from the energies of collinear orders, with the relaxed crystal held. 10 runs were made, in cells of up to 36 atoms. The k-meshes have 30 to 75 points.", "The Curie–Weiss temperature is much rougher than an ordering temperature, and can have the wrong sign where couplings compete.", "With the same couplings, quantum spins S would have mean-field and Curie–Weiss temperatures (S + 1)/S times as large as these classical ones.", "The remaining notes are on the crystal's structure and ground state.", "A partly filled 5f shell has several states in r²SCAN, and a calculation can end in one that is up to 0.1 eV per atom above the lowest, with another gap and another ranking of the magnetic orders.", "r²SCAN puts the filled 5f levels of plutonium too high and the empty ones too low, so the real gap may be much wider than r²SCAN's, as it was by 1.5 to 2 eV in our tests of three dioxides.", "r²SCAN+rVV10 can choose the wrong magnetic order, or give one to a crystal that really has none."], "caution": "The crystal's structure or ground state is in some doubt; see the notes after the results.", "structure": {"cell": {"a": 13.929, "b": 12.872, "c": 7.756, "beta": 99.18}, "sites": [["Pu", "4e", 0, 0.082, 0.25], ["I", "8f", 0.1368, 0.4993, 0.1632], ["Br", "8f", 0.1056, 0.0731, 0.9656], ["Br", "8f", 0.1219, 0.2225, 0.4075], ["Br", "8f", 0.134, 0.353, 0.9096]], "relaxed_in": "r²SCAN+rVV10", "starting_structure": "a calculated one from the Alexandria database"}, "values": {"curie_temperature_K": null}, "ground_state": {"method": "r²SCAN+rVV10", "program": "dft", "energy_above_hull_meV_per_atom": 53, "magnetic_order": "ferromagnetic", "kind_of_order_is_decided_in_this_method": false}, "notes_on_the_results": {"notes": ["Because of the f moments of Pu, none of the figures below is given as a value.", "They are fitted to E = −Σ J e·e over pairs of unit vectors, so a positive J favours parallel spins. There are 3 couplings, out to 8.6 Å, which take in those of longer bonds. Of the couplings, 1 is too small to tell from none, and taken as none. The fit misses the energies by 0.03 meV per spin, where those energies span 11 meV per spin. The spins are Pu 4.0 μB, by the orders' net moments. In this method it is a metal, whose couplings can reach much further than these cells show, so the fit is rougher than an insulator's. Spin–orbit coupling is left out, and the functional describes the f moments of Pu badly, so what follows may be far from the truth.", "The chief couplings in meV, each with the first atom's number of such neighbours: Pu–Pu +5.45 (2 at 4.42 Å), +0.12 (2 at 7.76 Å).", "All of one atom's couplings add up to: Pu +11.1 meV.", "In the model this order is stable against every small turn, so no spiral, canting or other order lies lower.", "In a classical Monte Carlo (UppASD) it orders at 1.3 K, against 43 K in mean field. Its couplings of over a twentieth of the strongest join the spins only into chains. The Monte Carlo's figure then rests on what little holds the order together, and on the shape of the sample that was simulated, so it isn't given as a value. Whether and where the real crystal orders would also depend on quantum fluctuations and on the anisotropy, which is left out. The Curie–Weiss temperature is +43 K.", "Magnons, by UppASD's linear spin-wave theory without anisotropy: their band is 11 meV wide, and some spins twist almost freely, at least in one direction, so no stiffness is given for the long waves. The higher magnons would be broadened by the electrons' spin flips.", "The remaining notes are on the crystal's structure and ground state.", "The ground state's moments on plutonium are the spins alone, without the orbital moments that spin–orbit coupling brings. The real moments on plutonium, and their order, may be quite different, or they may vanish.", "The magnetic order is undecided, since the lowest states are too close to rank with confidence."]}, "run_times": {"this_property": ["r²SCAN+rVV10 single point, 10 runs (spin-polarised): from 2.8 min (18 atoms, 75 k-points) to 15 min (36 atoms, 36 k-points) on 16 vCPUs, summing to 64 min.", "UppASD, classical Heisenberg Monte Carlo temperature scan with the model's ground state and spin waves (2 spins and 4 couplings per cell, supercells of some thousands of spins): 18 s on 16 vCPUs (Intel Xeon).", "Together these used 17 vCPU-hours."]}}